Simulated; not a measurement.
{"formula": "C8H30N4O24Sc2", "space_group": "P-1", "property": "refractive index and optical absorption", "method": {"name": "r²SCAN+rVV10 by independent particles, moved to HSE06's gap, without excitons, local fields, phonons or spin–orbit coupling", "program": "dft", "known_error": "In our tests on three crystals of molecules or rare-gas atoms the refractive index was 6 to 9% too high, partly because their relaxed cells are denser than the measured ones."}, "notes": ["Local fields, which are strong in a molecule or a molecular ion, would lower the index most along its bonds, and can halve the birefringence, though they hardly changed a carbonate's.", "The nitrate ion also absorbs light near 4.1 eV, by an excitation within the ion, which a band gap leaves out (in water at 303 nm: Holliman et al., 2017, Sci. Rep. 7, 11105).", "The onsets rest on HSE06's gap, which is too narrow in such crystals, and leave out excitons, which lower a real edge and so take back much of that error, or reverse it. In our two tests, that gap lay 0.3 and 0.4 eV above the measured edge of absorption.", "Coordinates of k are in the reciprocal axes of the conventional cell.", "The remaining notes are on the crystal's structure and ground state.", "In a crystal of molecules, the gap in r²SCAN+rVV10 was typically 35 to 45% narrower than by G₀W₀ in our tests."], "structure": {"cell": {"a": 7.513, "b": 9.183, "c": 9.665, "alpha": 85.24, "beta": 83.2, "gamma": 69.34}, "sites": [["N", "2i", 0.0321, 0.2437, 0.1277], ["N", "2i", 0.2708, 0.1453, 0.7972], ["H", "2i", 0.0111, 0.6178, 0.1794], ["H", "2i", 0.0993, 0.8565, 0.4059], ["H", "2i", 0.0806, 0.5239, 0.5993], ["H", "2i", 0.1294, 0.7888, 0.5824], ["H", "2i", 0.1826, 0.5979, 0.2663], ["H", "2i", 0.1796, 0.9601, 0.0817], ["H", "2i", 0.2326, 0.3545, 0.3797], ["H", "2i", 0.2634, 0.2596, 0.5465], ["H", "2i", 0.3183, 0.509, 0.6177], ["H", "2i", 0.3697, 0.9139, 0.4648], ["H", "2i", 0.3932, 0.8913, 0.1147], ["H", "2i", 0.3807, 0.3784, 0.8761], ["H", "2i", 0.4122, 0.869, 0.8259], ["H", "2i", 0.4399, 0.7348, 0.7223], ["H", "2i", 0.455, 0.7534, 0.3527], ["Sc", "2i", 0.3039, 0.6524, 0.9945], ["C", "2i", 0.1941, 0.7712, 0.4745], ["C", "2i", 0.222, 0.504, 0.5431], ["C", "2i", 0.2967, 0.3484, 0.4768], ["C", "2i", 0.3863, 0.791, 0.4563], ["O", "2i", 0.0012, 0.8434, 0.9552], ["O", "2i", 0.0893, 0.6192, 0.8662], ["O", "2i", 0.1517, 0.5834, 0.1732], ["O", "2i", 0.1679, 0.1016, 0.7335], ["O", "2i", 0.1679, 0.1968, 0.1967], ["O", "2i", 0.2109, 0.6208, 0.4334], ["O", "2i", 0.2304, 0.2883, 0.8172], ["O", "2i", 0.2838, 0.8624, 0.0984], ["O", "2i", 0.4038, 0.765, 0.8205], ["O", "2i", 0.4212, 0.0488, 0.8427], ["O", "2i", 0.4495, 0.4381, 0.91], ["O", "2i", 0.5014, 0.6966, 0.5603]], "relaxed_in": "r²SCAN+rVV10", "starting_structure": "a measured one from the Crystallography Open Database"}, "values": {"refractive_index_at_long_wavelengths": 1.57, "electronic_permittivity": 2.46, "refractive_index_at_589_nm": 1.58, "refractive_index_at_589_nm_by_polarisation": {"at 43° from c": 1.48, "at 21° from b": 1.62, "at 36° from a": 1.65}, "birefringence_at_long_wavelengths": 0.166, "birefringence_at_589_nm": 0.177, "abbe_number": 51, "onset_of_direct_absorption_at_1_per_μm_eV": 5.68, "onset_above_band_gap_eV": 0.45, "onset_of_direct_absorption_at_10_per_μm_eV": 6.61, "direct_absorption_at_589_nm_per_μm": 0, "efficiency_of_an_ideal_solar_cell_0.5_μm_thick_by_direct_absorption_percent": 0.0}, "ground_state": {"method": "r²SCAN+rVV10", "program": "dft", "energy_above_hull_meV_per_atom": 382, "magnetic_order": "none"}, "notes_on_the_results": {"notes": ["Every transition is moved up by 1.34 eV, which makes the least direct gap 5.25 eV, as in HSE06. The band gap in HSE06 is 5.22 eV, and without phonons nothing is absorbed between the two.", "The transition across r²SCAN+rVV10's least direct gap, at a point near k = (0.32, 0.44, 0.15), is forbidden or nearly so: its Kane energy 2|p|²/m is under 0.01 eV. The first transition at that point whose mean Kane energy is 1 eV or more lies 1.57 eV higher.", "Direct absorption that is under 1 per μm, but can still matter in a thick piece, begins at the least direct gap of 5.25 eV.", "Some polarisation reaches 1 per μm at 5.50 eV, and at 6.68 eV all of them do, a spread of 1.17 eV. The first polarisation lies at 24° from b and the last at 43° from c, 84° apart. In between, the strongest absorption falls back to 0.21 per μm, at 5.84 eV.", "Up to 12 eV, the mean ε₂, smoothed by 0.1 eV, has peaks of 3.8 at 7.0 eV, 1.5 at 8.0 eV and 1.6 at 10.2 eV."]}, "run_times": {"this_property": ["HSE06 single point with band energies (68 atoms, 12 k-points, bands at 8 k-points): 46 s on 32 vCPUs (Intel Xeon).", "r²SCAN+rVV10 single point with independent-particle optics (68 atoms, 36 k-points, 290 bands, k·p interpolation between the k-points): 55 s on 16 vCPUs (AMD EPYC).", "r²SCAN+rVV10 single point with independent-particle optics (68 atoms, 36 k-points, 1 k-point for the optics, 110 empty bands): 28 s on 16 vCPUs (AMD EPYC).", "Together these used 47 vCPU-minutes."]}}